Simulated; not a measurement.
{"formula": "Cs2RbHoF6", "space_group": "P2_1/c", "property": "band gap", "method": {"name": "HSE06, without phonons or spin–orbit coupling", "program": "our DFT code"}, "notes": ["Real 4f levels can lie within the gap, and absorb light below it.", "Coordinates of k are in the reciprocal axes of the conventional cell.", "The remaining notes are on the crystal's structure and ground state.", "Ho is calculated as trivalent, with its 4f electrons held in the core, so their moment and levels are left out. Its PAW file is pslibrary's, regenerated with an added f projector that was set by agreement with VASP."], "caution": "The crystal's structure or ground state is in some doubt; see the notes after the results.", "structure": {"cell": {"a": 6.793, "b": 6.802, "c": 11.712, "beta": 125.14}, "sites": [["Cs", "4e", 0.2565, 0.0269, 0.7502], ["Rb", "2a", 0, 0, 0], ["Ho", "2d", 0.5, 0, 0.5], ["F", "4e", 0.2121, 0.0213, 0.2806], ["F", "4e", 0.2845, 0.6919, 0.0334], ["F", "4e", 0.3532, 0.2492, 0.0405]], "relaxed_in": "r²SCAN", "starting_structure": "a calculated one from the Alexandria database"}, "values": {"band_gap_eV": 8.52, "gap_type": "indirect", "valence_top_at": "zone-boundary point k = (0.5, 0, 0)", "conduction_bottom_at": "Γ", "least_direct_gap_eV": 8.57, "least_direct_gap_at": "Γ"}, "ground_state": {"method": "r²SCAN", "program": "our DFT code", "energy_above_hull_meV_per_atom": 0, "band_gap_eV": 7.3, "magnetic_order_without_4f_moments": "none"}, "notes_on_the_results": {"notes": ["The remaining notes are on the crystal's structure and ground state.", "Learned potentials relaxed some other structures of this formula and put them higher, and DFT didn't calculate them, so one may still be lower."], "on_the_method": {"known_error": "In our tests on 19 halides to which it gave over 6 eV, HSE06 was 2 eV narrower than the measured gap on average."}}, "run_times": {"this_property": ["Our DFT code, HSE06 single point with band energies (20 atoms, 18 k-points, bands at 6 k-points): 3.2 min on 16 vCPUs (Intel Xeon)."]}}